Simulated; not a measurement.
{"material": "amorphous SiO₂/largely crystalline HfO₂ with an oxide layer of 75% V and 25% Dy", "family": "dipole layers between amorphous silica and largely crystalline hafnia", "design": {"dopant": "V", "codopant": "Dy", "share": 25}, "added_cations_1e14_per_cm2": {"Dy": 1.81, "V": 5.44}, "method": "Learned potentials made this structure. NEP89 quenched the two films, and PET-MAD relaxed them, and then, with every mass set to 25 u, melted the middle of the stack at 5000 K, held it at 3200 K for 4.5 ps, cooled it to 1400 K in 9 ps and then to 100 K, and relaxed it. r²SCAN in our DFT code at 500 eV (PAW, Γ point, dipole correction) then relaxed it for up to 12 steps, towards 0.12 eV/Å. Atoms tagged 0 stayed where the potentials put them, and those tagged 2 moved as one body. The undoped stacks' and crystalline oxides' values were calculated beforehand in our DFT code, with the same PAW files. A threshold shift is the vacuum step of a blank, which is the same stack with a layer of HfO₂, less this stack's. The learned potential is poor for open 4f shells, so it melted Y in place of Dy, and only the DFT relaxation tells the two apart. There Dy is trivalent, with its 4f electrons held in the core, so their levels are left out of the gap.", "check_against_measurements": "This method missed its check: for six elements, differences between mean shifts were 0.32 V off, where 0.25 was allowed and predicting no change gives 0.44. That supports a large change's direction, and not its size. The other quantities are unchecked. Measured with Dy alone, in other stacks: about −0.25 V from a 1 nm cap, of which an unknown share reached the interface (Van Elshocht et al., Journal of Vacuum Science and Technology B 27, 209, 2009). No measured shift was compared for V.", "limits": "There is no silicon channel, gate metal or fixed charge, and the layer was put at the interface by hand. The potentials have no explicit long-range electrostatics. PET-MAD's energies favour large dipoles more than r²SCAN's do, so it probably exaggerates differences between layers. The slab's free faces can set its gap. The melt's height is fixed by an assumed volume for each oxide, which the added thickness mostly repeats.", "note": "This is one small glass. Its step scatters from glass to glass by 0.6 to 1.2 V, depending on the layer, so only the mean of many is a prediction. A state's shares are as our DFT code divides it among the atoms, and another division would give other shares.", "caution": "Some of these results are doubtful; see the notes after them.", "zero_of_the_shifts": "The blank only adds HfO₂ to HfO₂, which should shift nothing, yet its vacuum step lies 0.26 ± 0.05 V from that of the stack with no layer, for an unknown cause. So the zero of these shifts is unsure by about that much, and those from the blank were mostly more negative than the measured ones. This layer's mean shift is negative from the blank and positive from the stack with no layer, so the calculation doesn't show which way it moves a threshold.", "threshold_shift_of_all_cells_V": {"mean": -0.246, "standard_error": 0.07, "cells": 124, "mean_from_the_stack_with_no_layer": 0.017}, "r2SCAN": {"vacuum_step_hafnia_less_silica_eV": -0.981, "slab_gap_eV": 1.429, "highest_filled_state_shares": {"O": 0.95, "Si": 0.0, "Hf": 0.05, "V": 0.0, "Dy": 0.0}, "lowest_empty_state_shares": {"O": 0.25, "Si": 0.01, "Hf": 0.01, "V": 0.73, "Dy": 0.01}, "threshold_shift_V": -0.942, "largest_force_left_eV_per_angstrom": 0.164, "dopants": {"Dy": {"effective_coordination_number": 6.01, "oxygen_bond_angstrom": 2.314, "share_of_its_oxygens_on_Si": 0.42, "share_of_its_oxygens_on_Hf": 0.42}, "V": {"effective_coordination_number": 3.86, "oxygen_bond_angstrom": 1.728, "share_of_its_oxygens_on_Si": 0.23, "share_of_its_oxygens_on_Hf": 0.55}}, "Si_O_Si_bridges": 43, "oxygens_on_one_Si": 10, "O_O_bonds": 0}, "structure_from_the_learned_potentials": {"cell_angstrom": [10.5, 10.5, 30.0], "elements": "O O O O O Si O Si O O O O Si O Si O Si O Si O O O O Si O Si Si Si O Si O O O Si O Si Si O Si Si O O Si O O Si O Si O O O O O O O Si Si O O O O Si O O O O O O Si O O Si O O O O Hf O Hf Hf Hf Hf O O O O O O O Hf O O O O O O Hf O Hf Hf O O O O O O Hf O O O O Hf O Hf O O O Hf O Hf O O O O Hf O O O O O Hf Hf Hf O O Hf Hf O O Hf O Hf Hf Hf O O O O O O V O O O V V O O Dy V O O O V O O V O O Dy", "tags": "11101000101010011001111111101001000111111101001000110011101000000100001011211122222121222121112122121111212211212121222222112212221211111211211211111111111111111111111111", "positions_angstrom": [[3.699, 2.107, 9.947], [2.562, 7.789, 10.146], [6.037, 8.261, 11.496], [7.817, 4.798, 8.14], [10.448, 3.624, 12.059], [1.522, 1.25, 6.389], [5.402, 3.393, 7.883], [4.64, 0.647, 6.52], [5.406, 10.231, 13.314], [2.52, 8.545, 5.569], [4.191, 4.66, 9.921], [1.077, 5.396, 6.87], [4.23, 0.653, 9.512], [9.558, 6.74, 8.101], [8.636, 4.002, 6.983], [7.807, 9.632, 10.117], [2.378, 7.976, 11.777], [3.071, 0.876, 6.275], [10.462, 2.067, 8.742], [3.459, 9.186, 12.189], [0.85, 8.501, 11.989], [7.532, 6.913, 9.691], [1.207, 1.554, 12.207], [9.227, 4.654, 11.839], [7.778, 3.995, 11.914], [9.837, 8.768, 12.488], [5.093, 9.535, 11.928], [1.106, 8.886, 6.286], [6.452, 2.792, 13.85], [4.436, 5.568, 5.888], [0.708, 10.421, 5.826], [0.854, 2.914, 9.799], [4.964, 9.688, 5.886], [10.241, 6.297, 6.681], [1.336, 2.779, 5.783], [5.41, 7.966, 16.274], [3.998, 3.381, 10.89], [9.4, 1.183, 9.62], [1.225, 2.93, 11.34], [8.547, 0.417, 10.8], [2.667, 6.85, 12.882], [9.433, 5.256, 10.354], [2.011, 4.146, 6.416], [9.474, 10.275, 11.979], [1.316, 8.785, 7.913], [4.153, 4.334, 8.367], [7.508, 1.458, 11.523], [5.995, 3.208, 6.358], [0.04, 7.7, 5.903], [4.352, 5.691, 7.508], [9.4, 5.523, 13.218], [4.059, 8.613, 15.59], [7.597, 3.036, 6.253], [9.241, 5.176, 6.014], [2.9, 10.256, 9.385], [6.818, 2.741, 12.243], [7.491, 8.145, 10.746], [9.753, 3.099, 7.724], [8.701, 7.826, 11.801], [5.626, 4.54, 5.494], [3.855, 8.33, 7.808], [4.02, 8.399, 6.178], [4.667, 7.1, 5.442], [5.421, 1.825, 5.754], [1.115, 1.322, 7.934], [5.162, 0.044, 10.658], [2.792, 3.655, 7.769], [5.012, 0.698, 8.104], [2.661, 8.774, 8.83], [3.067, 4.83, 5.374], [2.616, 3.687, 11.677], [8.626, 5.834, 9.069], [0.516, 0.413, 18.724], [8.136, 2.886, 18.764], [2.422, 1.976, 24.625], [2.508, 1.226, 16.881], [4.22, 1.748, 17.62], [4.541, 0.295, 18.773], [7.671, 8.373, 24.198], [2.42, 5.787, 23.103], [0.671, 8.374, 24.201], [0.671, 3.123, 24.2], [7.671, 6.9, 22.81], [9.32, 0.349, 20.981], [0.67, 9.625, 22.616], [3.794, 3.467, 18.53], [0.672, 1.652, 22.81], [5.922, 7.228, 24.624], [0.672, 4.375, 22.618], [4.193, 9.804, 20.458], [9.419, 9.667, 24.571], [5.955, 3.144, 20.401], [9.464, 9.787, 16.371], [9.752, 8.474, 14.097], [9.42, 1.976, 24.624], [2.816, 6.021, 17.177], [4.172, 8.373, 24.201], [7.67, 1.65, 22.81], [8.056, 2.943, 16.886], [5.92, 5.787, 23.102], [1.178, 0.69, 14.673], [9.339, 1.741, 13.827], [4.608, 5.73, 19.039], [3.381, 8.184, 19.715], [2.42, 7.226, 24.626], [5.222, 6.406, 15.774], [5.92, 0.538, 23.1], [9.421, 7.226, 24.626], [5.628, 7.848, 17.854], [5.981, 0.438, 21.024], [4.169, 4.373, 22.619], [2.373, 6.65, 19.122], [7.67, 9.624, 22.614], [0.632, 1.158, 20.457], [4.169, 9.623, 22.617], [8.879, 4.58, 15.824], [2.418, 9.668, 24.574], [2.42, 0.538, 23.101], [0.671, 6.901, 22.811], [9.421, 0.538, 23.099], [5.921, 1.977, 24.625], [5.92, 4.419, 24.576], [6.713, 8.907, 15.85], [9.847, 3.018, 20.638], [7.671, 3.122, 24.201], [4.171, 1.651, 22.811], [9.45, 5.537, 20.94], [4.17, 6.9, 22.814], [7.668, 4.374, 22.617], [2.418, 4.418, 24.577], [7.748, 4.02, 20.375], [9.421, 5.787, 23.101], [7.564, 9.83, 20.512], [5.962, 5.589, 21.037], [9.923, 2.148, 16.637], [0.601, 0.659, 16.8], [4.37, 4.246, 20.458], [9.42, 4.416, 24.574], [0.539, 6.326, 15.203], [9.528, 6.632, 19.134], [5.921, 9.668, 24.574], [4.612, 4.919, 17.141], [6.26, 6.985, 19.53], [4.171, 3.122, 24.202], [7.653, 5.509, 18.944], [7.434, 1.088, 16.219], [5.886, 8.536, 20.663], [0.558, 5.002, 19.05], [7.551, 10.127, 18.389], [0.686, 3.646, 14.548], [7.735, 10.041, 16.739], [3.933, 4.111, 15.301], [8.189, 7.956, 19.809], [9.429, 7.255, 17.034], [0.632, 4.197, 20.582], [10.231, 8.111, 15.798], [0.689, 7.625, 19.229], [2.441, 5.489, 20.852], [3.564, 10.461, 14.409], [0.404, 1.954, 13.786], [2.434, 0.373, 20.981], [1.262, 8.645, 16.122], [3.792, 2.113, 13.578], [4.84, 2.738, 14.656], [5.968, 3.4, 16.864], [5.382, 3.12, 11.622], [10.103, 4.97, 14.737], [4.84, 1.317, 15.683], [1.813, 2.962, 20.432], [2.873, 6.685, 15.048]]}, "structure_after_r2SCAN": {"cell_angstrom": [10.5, 10.5, 30.0], "elements": "O O O O O Si O Si O O O O Si O Si O Si O Si O O O O Si O Si Si Si O Si O O O Si O Si Si O Si Si O O Si O O Si O Si O O O O O O O Si Si O O O O Si O O O O O O Si O O Si O O O O Hf O Hf Hf Hf Hf O O O O O O O Hf O O O O O O Hf O Hf Hf O O O O O O Hf O O O O Hf O Hf O O O Hf O Hf O O O O Hf O O O O O Hf Hf Hf O O Hf Hf O O Hf O Hf Hf Hf O O O O O O V O O O V V O O Dy V O O O V O O V O O Dy", "tags": "11101000101010011001111111101001000111111101001000110011101000000100001011211122222121222121112122121111212211212121222222112212221211111211211211111111111111111111111111", "positions_angstrom": [[3.729, 2.097, 9.951], [2.62, 7.78, 10.129], [6.041, 8.207, 11.444], [7.817, 4.798, 8.14], [10.453, 3.626, 12.013], [1.522, 1.25, 6.389], [5.402, 3.393, 7.883], [4.64, 0.647, 6.52], [5.562, 10.112, 13.292], [2.52, 8.545, 5.569], [4.201, 4.652, 9.921], [1.077, 5.396, 6.87], [4.238, 0.637, 9.517], [9.558, 6.74, 8.101], [8.636, 4.002, 6.983], [7.847, 9.588, 10.113], [2.456, 7.941, 11.764], [3.071, 0.876, 6.275], [10.462, 2.067, 8.742], [3.511, 9.164, 12.205], [0.899, 8.401, 11.937], [7.528, 6.885, 9.691], [1.278, 1.554, 12.231], [9.275, 4.683, 11.78], [7.816, 4.038, 11.728], [9.904, 8.7, 12.451], [5.134, 9.492, 11.908], [1.106, 8.886, 6.286], [6.726, 2.738, 13.719], [4.436, 5.568, 5.888], [0.708, 10.421, 5.826], [0.866, 2.882, 9.811], [4.964, 9.688, 5.886], [10.241, 6.297, 6.681], [1.336, 2.779, 5.783], [5.897, 7.647, 15.977], [4.025, 3.37, 10.89], [9.439, 1.122, 9.581], [1.242, 2.918, 11.357], [8.612, 0.364, 10.774], [2.81, 6.796, 12.822], [9.519, 5.318, 10.318], [2.011, 4.146, 6.416], [9.543, 10.218, 11.955], [1.316, 8.785, 7.913], [4.153, 4.334, 8.367], [7.59, 1.452, 11.432], [5.995, 3.208, 6.358], [0.04, 7.7, 5.903], [4.352, 5.691, 7.508], [9.46, 5.495, 13.195], [4.517, 8.449, 15.626], [7.597, 3.036, 6.253], [9.241, 5.176, 6.014], [2.9, 10.256, 9.386], [6.915, 2.757, 12.102], [7.508, 8.111, 10.744], [9.753, 3.099, 7.724], [8.716, 7.793, 11.806], [5.626, 4.54, 5.494], [3.855, 8.33, 7.808], [4.02, 8.399, 6.178], [4.667, 7.1, 5.442], [5.421, 1.825, 5.754], [1.115, 1.322, 7.934], [5.181, 0.023, 10.654], [2.792, 3.655, 7.769], [5.012, 0.698, 8.104], [2.661, 8.774, 8.83], [3.067, 4.83, 5.374], [2.646, 3.667, 11.683], [8.626, 5.834, 9.069], [1.174, 0.358, 18.598], [8.793, 2.546, 18.723], [3.113, 1.678, 24.506], [3.052, 0.853, 16.598], [4.673, 1.58, 17.452], [5.089, 0.198, 18.653], [8.362, 8.075, 24.079], [3.111, 5.489, 22.984], [1.362, 8.076, 24.082], [1.362, 2.825, 24.081], [8.362, 6.602, 22.691], [10.011, 0.067, 20.847], [1.361, 9.327, 22.497], [4.354, 3.295, 18.363], [1.363, 1.354, 22.691], [6.613, 6.93, 24.505], [1.363, 4.077, 22.498], [4.864, 9.605, 20.31], [10.11, 9.369, 24.452], [6.55, 2.89, 20.263], [9.923, 9.609, 16.332], [9.909, 8.348, 14.064], [10.111, 1.678, 24.505], [3.405, 5.903, 17.085], [4.863, 8.075, 24.082], [8.361, 1.352, 22.691], [8.597, 2.785, 16.866], [6.611, 5.489, 22.983], [1.453, 0.396, 14.554], [9.552, 1.607, 13.862], [5.15, 5.485, 19.045], [4.031, 8.034, 19.477], [3.112, 6.928, 24.507], [5.529, 6.212, 15.252], [6.611, 0.24, 22.981], [10.112, 6.928, 24.506], [6.25, 6.96, 17.436], [6.681, 0.143, 20.893], [4.86, 4.075, 22.5], [3.025, 6.459, 19.031], [8.361, 9.326, 22.495], [1.313, 0.942, 20.387], [4.86, 9.325, 22.498], [9.377, 4.454, 15.774], [3.109, 9.37, 24.455], [3.111, 0.24, 22.982], [1.362, 6.603, 22.692], [10.112, 0.24, 22.98], [6.612, 1.679, 24.506], [6.611, 4.121, 24.457], [7.158, 8.691, 15.749], [10.589, 2.763, 20.541], [8.362, 2.824, 24.082], [4.862, 1.353, 22.692], [10.166, 5.276, 20.827], [4.862, 6.601, 22.695], [8.36, 4.076, 22.498], [3.109, 4.12, 24.458], [8.35, 3.739, 20.289], [10.112, 5.489, 22.982], [8.259, 9.52, 20.41], [6.706, 5.304, 20.899], [10.496, 1.977, 16.37], [1.071, 0.433, 16.671], [4.912, 3.912, 20.316], [10.111, 4.118, 24.455], [0.895, 6.196, 15.001], [10.193, 6.348, 19.042], [6.612, 9.37, 24.454], [5.267, 4.92, 17.016], [6.92, 6.635, 19.388], [4.862, 2.824, 24.082], [8.362, 5.192, 18.819], [7.913, 0.93, 16.263], [6.521, 8.273, 20.365], [1.24, 4.729, 18.922], [7.993, 9.738, 18.276], [1.026, 3.538, 14.388], [8.189, 9.832, 16.64], [4.396, 3.8, 15.43], [8.849, 7.644, 19.72], [9.943, 7.084, 16.927], [1.345, 3.962, 20.467], [10.654, 7.907, 15.64], [1.313, 7.4, 19.066], [3.056, 5.27, 20.766], [3.804, 10.311, 14.54], [0.625, 1.774, 13.888], [3.114, 0.123, 20.863], [1.732, 8.455, 15.839], [3.964, 1.922, 13.615], [5.159, 2.534, 14.547], [6.669, 3.45, 16.838], [5.419, 3.113, 11.614], [10.428, 4.846, 14.544], [5.401, 1.166, 15.585], [2.591, 2.754, 20.382], [3.233, 6.644, 14.977]]}, "notes_on_the_results": {"known_limit": "Where our DFT code holds a lanthanide's 4f shell in the core, it uses pslibrary's PAW files with an added f projector. That projector was set by agreement with VASP, so a repeat in VASP isn't wholly independent. "}, "run_times": ["melt and quench of 2 cells with the learned potential PET-MAD, 64 runs (170 atoms): 2,067 to 5,485 s each on 4 vCPUs (AMD EPYC, Intel Xeon).", "r²SCAN relaxation in our DFT code, 127 runs (170 atoms): 118 to 1,572 s each on 16 vCPUs (AMD EPYC, Intel Xeon).", "HSE06 single point in our DFT code, 4 runs (170 atoms): 917 to 1,765 s each on 16 vCPUs (AMD EPYC, Intel Xeon)."]}